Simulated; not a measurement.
{"property": "capture of carriers at a defect's level", "host": "monoclinic HfO₂", "formula": "HfO2", "space_group": "P2_1/c", "defect": "Ta on a site of Hf next to Y on a site of Hf", "symbol": "Ta_Hf–Y_Hf", "level": "(-1/-2)", "series": ["Capture at the levels of Ta_Hf–Y_Hf in monoclinic HfO₂", "Capture at the (-1/-2) level of Ta_Hf in monoclinic HfO₂, alone and with a neighbouring defect", "Capture at the (-1/-2) level of Y_Hf in monoclinic HfO₂, alone and with a neighbouring defect"], "method": "Every value is calculated by DFT, and not measured, in our plane-wave PAW DFT code. Each is under its method's name: the screened hybrid HSE06; DD-r²SCAN, which is r²SCAN with a share of 1/ε∞ = 0.22 of unscreened exact exchange; the middle-range hybrid HISS; or plain r²SCAN, whose gap is too narrow. The cell has 144 sites, on r²SCAN's lattice, with one mean-value k-point and smooth cutoffs centred on 510 eV (HSE06 and HISS) and 540 eV (DD-r²SCAN and r²SCAN). Each charge's start came from a search of many sites, shapes and spins in r²SCAN and HSE06, on an earlier build. HSE06 relaxed those starts. To find two states that a downhill path joins, one charge's structure is then given the other charge and relaxed. Each method relaxed both states at those spins, and followed each along the line through the minima, with closed shells kept unpolarised. Lower electronic states were searched for at both minima's structures, and not at the other points. The points take a looser SCF tolerance than the default, which moved a test's energy by under 0.2 meV. Where the carrier leaves its orbital on the defect, the difference of the two curves is extended as a straight line. Levels have Kumagai and Oba's correction (Phys. Rev. B 89, 195205), and count from that method's own band edges. The ions beyond the cell are added, as a second vibration that a point charge displaces, to the relaxation energies, Huang–Rhys factors, light, barriers and cross-sections. Cross-sections follow Alkauskas, Yan and Van de Walle (Phys. Rev. B 90, 075202), on each method's anharmonic curves. All take HSE06's electron–phonon coupling with the bands within 26 meV of the edge, uncorrected for the cell's charge, and a point charge's Sommerfeld factor at HSE06's harmonic mean mass. That analysis is by our own code. There is no spin–orbit coupling, dispersion term, vibrational entropy or narrowing of the gap by vibrations.", "lab_check": {"result": "This kind missed most of the marks that were set before it was compared with measurements. Only its levels passed. The figures are HSE06's, mostly for Si, Ge and GaN, and no gate oxide or silicon nitride was checked.", "levels": "Passed in HSE06 and DD-r²SCAN, and missed in the other two. 55 of 57 were found, and missed by 0.13 eV on average (10% of the gap), and by up to 0.67. DD-r²SCAN's missed by 0.13, HISS's by 0.18 and r²SCAN's by 0.28. Differences within a host missed by 0.14 eV, which is 90% of their mean size, though those over 0.2 eV had the right sign in 93% of pairs. The only three in oxides (Ga₂O₃ and ZnO) were all about 0.4 eV too shallow (34 to 71% of their depth). HSE06's gaps of GaN and AlN are 8% too narrow, and the other hybrids' 5 to 16% too wide. Oxides' gaps may be further off.", "relaxation_energies": "Missed. 20 were too large by 0.17 eV on average (53% of the measured mean), as an offset and not a factor, and the other hybrids' were larger still. In GaN about 0.07 eV of that comes from how the measured ones are defined. Changes within a host were good to 28%, and those over 0.1 eV had the right sign in 96% of pairs. Ten phonon energies were 37% too low, largely as they leave out the ions beyond the cell.", "light": "Missed. All 16 energies were too low, by 0.45 eV on average (17%; DD-r²SCAN's missed by 12% and HISS's by 11%) and by up to 1.3 in ZnO, though changes over 0.2 eV within a host all had the right sign. Ten widths in GaN were within 11% on average, but their order was unreliable.", "cross_sections": "Missed badly. 30 of 44 got a value. The 16 that release under three times their relaxation energy were off by a median factor of 10, and by up to 10⁵. The other 14 were off by a median factor of about 6,000, and by up to 10¹⁰ or more, nearly all too low, as were all 7 at attractive centres.", "barriers": "Missed. The cross-sections' own had a value for only 11, which missed by 0.02 eV on average, or as much as their size. Of the 16 classical barriers on the curves, 8 were under 0.1 eV, and the rest were 0.12 to 2.3 eV. So a high barrier or a small cross-section here doesn't show that the real capture is slow."}, "known_error": "A random sample, of 69 levels of 25 defects, was repeated in HSE06 in a cell about twice as large, at one k-point. In gaps over 2 eV the levels moved by 0.3% of the gap on average, the relaxation energies by 1.5% of their mean and the barriers by 5% of theirs. In narrower gaps those were 1.3%, 7% and 27%, the last mostly in a few cases. Cross-sections typically moved under twofold, but at worst by over 10⁵ (in Ge). By the later, fuller set of those repeats, about one in nine distances between the minima, and one in seven Huang–Rhys factors, moved by 10% or more. Searching 26 crossings in all coordinates changed their barriers by about 20% of their mean, and lowered 5 by over 0.1 eV. In a small cell, VASP's HSE06 repeated 172 sums of the two relaxation energies to 0.3% of their mean in the wider gaps, and to 0.5% in the narrower. In one more it ended in another electronic state, and was 55% higher. A barrier that rests on an extended curve is rough. Searching 61 defects again, with three times the random moves, found a lower state at 7 of their 183 stable charges (4%).", "definitions": "Q is the mass-weighted distance along the straight line from the higher charge's minimum (x = 0) to the lower's (x = 1). A charge's relaxation energy is its energy at the other's structure above its own minimum. Its phonon energy is from the cell's curvature along Q about that minimum, and its Huang–Rhys factor counts the phonons in its relaxation. A barrier on the curves is the least classical energy at which the two states meet, with the carrier at its band's edge. Tunnelling or a crossing off the line can make a real activation energy far lower, and a repulsive centre's field adds to it. Marcus's is (released − λ)²/4λ, for the mean relaxation energy λ, where the two are within twofold. A capture is inverted if it releases more than the final charge's relaxation energy. Light's energies are vertical ones, between the level and that band's edge. They're given where they lie in the gap and both charges keep the carrier on the defect, and don't show that it glows. A width is at half height, for a Gaussian. It takes one vibration along the line for all those in the cell, and so is narrower than they would give wherever soft and stiff ones both take part. A cross-section is for direct capture by many phonons alone, into one final structure, and is the coefficient over √(3kT/m), with the density-of-states mass. It leaves out capture through excited or hydrogen-like states, other vibrations, Auger capture and light, so a real one can be far larger. The carrier is taken to be in its band, though many oxides trap holes by themselves. A host's atom between the sites, with an empty site beside it, has sometimes just swung aside by about 1 Å, with its bonds whole. A small v is a vacancy.", "notes_with_values_in_HSE06_unless_they_name_another_method": ["In this host HSE06 traps a hole with no defect, about 0.11 eV from its band's edge. So a defect binds one only by as much as its level is deeper than that.", "Some of these results are doubtful; see the notes after them."], "band_gap_eV": {"HSE06": 5.72, "DD-r²SCAN": 6.58, "HISS": 6.58, "r²SCAN": 4.59}, "level_above_valence_band_eV": {"HSE06": 5.41, "DD-r²SCAN": 5.82, "HISS": 6.09, "r²SCAN": 4.55}, "distance_between_the_minima_u½Å": {"HSE06": 1.54, "DD-r²SCAN": 1.5, "HISS": 1.47, "r²SCAN": 1.47}, "longest_move_of_an_atom_Å": {"HSE06": 0.08, "DD-r²SCAN": 0.09, "HISS": 0.09, "r²SCAN": 0.08}, "part_of_each_relaxation_energy_from_ions_beyond_the_cell_eV": 0.28, "states": [{"charge": -1, "net_spin_μB": 1, "structure_in_HSE06": "One Ta lies on a 7-fold site of Hf, with 7 O at 2.00 to 2.23 Å. One Y lies on a 7-fold site of Hf, with 7 O at 2.16 to 2.36 Å. Those two atoms are 3.31 Å apart.", "relaxation_energy_eV": {"HSE06": 0.82, "DD-r²SCAN": 0.88, "HISS": 0.92, "r²SCAN": 0.72}, "phonon_energy_meV": {"HSE06": 44, "DD-r²SCAN": 48, "HISS": 50, "r²SCAN": 41}, "Huang_Rhys_factor": {"HSE06": 16.0, "DD-r²SCAN": 16.0, "HISS": 16.0, "r²SCAN": 14.0}}, {"charge": -2, "net_spin_μB": 2, "structure_in_HSE06": "One Ta lies on a 7-fold site of Hf, with 7 O at 2.06 to 2.25 Å. One Y lies on a 7-fold site of Hf, with 7 O at 2.16 to 2.38 Å. Those two atoms are 3.33 Å apart.", "relaxation_is_a_rough_one_from_an_extended_curve_in": "r²SCAN", "relaxation_energy_eV": {"HSE06": 0.72, "DD-r²SCAN": 0.8, "HISS": 0.84, "r²SCAN": 0.59}, "phonon_energy_meV": {"HSE06": 41, "DD-r²SCAN": 45, "HISS": 48, "r²SCAN": 37}, "Huang_Rhys_factor": {"HSE06": 14.0, "DD-r²SCAN": 15.0, "HISS": 15.0, "r²SCAN": 12.0}}], "electron_capture": {"reaction": "Ta_Hf–Y_Hf(-1) + e⁻ → Ta_Hf–Y_Hf(-2)", "centre": "repulsive", "energy_released_eV": {"HSE06": 0.31, "DD-r²SCAN": 0.76, "HISS": 0.49, "r²SCAN": 0.04}, "barrier_on_the_curves_eV": {"HSE06": 0.07, "DD-r²SCAN": 0.0, "HISS": 0.04}, "Marcus's_barrier_eV": {"HSE06": 0.07, "DD-r²SCAN": 0.0, "HISS": 0.04, "r²SCAN": 0.14}, "absorbed_light_that_frees_the_carrier_eV": {"HSE06": 1.13, "DD-r²SCAN": 1.64, "HISS": 1.41, "r²SCAN": 0.76}, "doubts_on_the_cross_section": "With the coupling at Ta_Hf–Y_Hf(-1) instead, HSE06 gives 4.7e-17 cm².", "direct_multiphonon_cross_section_at_300_K_cm²": {"HSE06": 4.4e-18, "DD-r²SCAN": 4.2e-17, "HISS": 9.2e-18, "r²SCAN": 1.7e-19}, "its_range_among_the_hybrids_in_decades": 1.0, "in_HSE06": {"coupling_eV_per_u½Å": 0.027, "coupling_taken_at": "Ta_Hf–Y_Hf(-2)", "Sommerfeld_factor_at_300_K": 0.009, "coefficient_at_300_K_cm³_per_s": 4.1e-11, "cross_section_cm²": {"150 K": 7.9e-19, "450 K": 1.1e-17}, "its_activation_energy_near_300_K_eV": 0.06}}, "hole_capture": {"reaction": "Ta_Hf–Y_Hf(-2) + h⁺ → Ta_Hf–Y_Hf(-1)", "centre": "attractive", "energy_released_eV": {"HSE06": 5.41, "DD-r²SCAN": 5.82, "HISS": 6.09, "r²SCAN": 4.55}, "barrier_rests_on_an_extended_curve_in": "HSE06, DD-r²SCAN, HISS and r²SCAN", "barrier_on_the_curves_eV": {"HSE06": "over 2.5", "DD-r²SCAN": "over 2.5", "HISS": "over 2.5", "r²SCAN": "over 2.5"}, "Marcus's_barrier_eV": {"HSE06": "over 2.5", "DD-r²SCAN": "over 2.5", "HISS": "over 2.5", "r²SCAN": "over 2.5"}, "emitted_light_eV": {"HSE06": 4.59, "DD-r²SCAN": 4.94, "HISS": 5.17, "r²SCAN": 3.83}, "its_width_at_0_K_eV": {"HSE06": 0.52, "DD-r²SCAN": 0.54, "HISS": 0.56, "r²SCAN": 0.49}, "doubts_on_the_cross_section": "In HSE06 the capture releases over three times its relaxation energy, where one vibration gives far too little, and other routes usually take over. An attractive centre often captures much faster through its hydrogen-like states.", "direct_multiphonon_cross_section_at_300_K_cm²": {"HSE06": "under 1e-24", "DD-r²SCAN": "under 1e-24", "HISS": "under 1e-24", "r²SCAN": "under 1e-24"}, "in_HSE06": {"coupling_eV_per_u½Å": 0.021, "coupling_taken_at": "Ta_Hf–Y_Hf(-1)", "Sommerfeld_factor_at_300_K": 30.0}}, "agreement_between_methods": {"the_level_lies": {"in the gap's upper half": "HSE06, DD-r²SCAN, HISS and r²SCAN"}, "the_lower_barrier_on_the_curves_is": {"the electron's": "HSE06, DD-r²SCAN, HISS and r²SCAN"}, "the_electron's_capture_is": {"not inverted": "HSE06, DD-r²SCAN, HISS and r²SCAN"}, "the_hole's_capture_is": {"inverted": "HSE06, DD-r²SCAN, HISS and r²SCAN"}, "range_of_λ_among_the_hybrids_as_percent_of_its_mean": 14}, "atoms_in_HSE06": {"orbital_that_takes_the_carrier": "By Löwdin's projections at x = 0.5 and one k-point, which can make like atoms differ, it has 64% on Ta1 (mostly d), and 4% on the half of the atoms that is furthest from the defect.", "bonds_and_near_distances_that_change_most_Å_from_-1_to_-2": ["O3–Ta1 2.029 → 2.122", "O1–Ta1 1.999 → 2.064", "Hf3–O4 2.227 → 2.161", "Hf1–O6 2.251 → 2.188", "Hf2–O3 2.069 → 2.007", "O4–Ta1 2.154 → 2.211"], "columns": "atom | place at x = 0, in Å from the defect's middle | move to x = 1, in Å | moments at x = 0 and 1, in μB | Bader charges likewise", "nearest_atoms": ["Ta1 | -1.24 0.21 -1.08 | -0.06 -0.01 -0.01 | 0.69 1.28 | 2.68 2.27", "Y1 | 1.24 -0.21 1.08 | -0.02 0.01 -0.02 | 0.01 0.01 | 2.26 2.26", "O1 | -0.65 0.82 0.73 | 0.03 0.06 0.01 | 0.01 0.03 | -1.35 -1.36", "O2 | 0.43 -0.92 -0.93 | 0.01 -0.01 0.00 | 0.03 0.03 | -1.34 -1.35", "O3 | -0.04 1.67 -1.82 | 0.02 0.06 0.00 | 0.03 0.05 | -1.35 -1.36", "O4 | -1.84 -1.28 -2.51 | -0.02 -0.06 -0.06 | 0.02 0.05 | -1.40 -1.41", "O5 | 0.05 -1.85 1.83 | -0.01 0.01 0.00 | 0.00 0.00 | -1.37 -1.37", "O6 | -2.33 1.22 -2.71 | -0.07 0.04 -0.03 | 0.02 0.05 | -1.40 -1.42", "O7 | -2.89 1.31 -0.11 | -0.07 0.01 0.04 | 0.03 0.04 | -1.40 -1.41", "O8 | -2.30 -1.36 0.10 | -0.02 -0.04 0.01 | 0.02 0.03 | -1.40 -1.41", "O9 | 1.96 1.30 2.56 | 0.00 0.00 0.00 | 0.00 0.00 | -1.42 -1.42", "O10 | 2.88 -1.41 0.04 | 0.01 0.01 0.00 | 0.00 0.00 | -1.42 -1.42", "O11 | 2.40 1.38 -0.15 | 0.01 0.01 0.00 | 0.00 0.00 | -1.41 -1.41", "O12 | 2.43 -1.33 2.77 | 0.00 0.00 0.00 | 0.00 0.00 | -1.42 -1.42", "Hf1 | -3.44 2.77 -1.52 | 0.02 -0.02 0.01 | 0.01 0.06 | 2.77 2.74", "Hf2 | 1.68 2.78 -1.54 | -0.02 0.00 -0.01 | 0.01 0.03 | 2.76 2.74", "Hf3 | -0.78 -2.83 -3.70 | -0.01 0.01 -0.01 | 0.01 0.01 | 2.77 2.76"]}, "curves_in_HSE06": {"columns": "x | Q in u½Å | the cell's energy in eV above its own minimum, of Ta_Hf–Y_Hf(-1) | of Ta_Hf–Y_Hf(-2). Brackets mark a point that the curve leaves out, as one charge's electrons are changing their state there or before it, and a dash one that wasn't obtained.", "points": ["-2.34 | -3.60 | 2.452 | –", "-1.63 | -2.50 | 1.365 | –", "-1.06 | -1.62 | 0.596 | –", "-0.51 | -0.78 | 0.140 | (0.760)", "0.00 | 0.00 | 0.000 | 0.435", "0.25 | 0.38 | 0.034 | 0.252", "0.50 | 0.77 | 0.134 | 0.115", "0.75 | 1.15 | 0.301 | 0.029", "1.00 | 1.54 | 0.535 | 0.000", "1.55 | 2.38 | 1.275 | 0.146", "2.11 | 3.25 | 2.347 | 0.604", "2.69 | 4.13 | (3.722) | 1.401", "3.29 | 5.06 | – | 2.600"]}, "host_crystal": {"primitive_cell_Å": ["5.1136 0.0000 -0.0068", "0.0000 5.1816 0.0000", "-0.8647 0.0000 5.2237"], "supercell_matrix": [[-1, 2, -1], [1, 2, 1], [2, -1, -1]], "nearest_image_Å": 12.4, "means_over_directions_in_r²SCAN": {"optical_permittivity": 4.55, "static_permittivity": 17.6, "mean_longitudinal_optical_phonon_meV": 83}, "masses_of_one_band_and_valley_in_HSE06": {"electron": {"density_of_states": 1.6, "harmonic_mean": 1.3}, "hole": {"density_of_states": 3.1, "harmonic_mean": 2.7}}}, "notes_on_the_results": {"notes_with_values_in_HSE06_unless_they_name_another_method": ["In the search for starts this pair at -2 lay above its separated parts at every Fermi level, so there it isn't bound, and would last only while they can't move."]}, "run_times": ["HSE06 relaxation and search for lower electronic states in our DFT code, 3 runs (144 atoms): 39 to 54 s each on one H100.", "HSE06 in our DFT code: both charges' relaxations, the points of both curves, and the searches for lower electronic states (144 atoms): 356 s on one H100.", "HSE06 relaxation of the perfect supercell, and band edges in the primitive cell, in our DFT code (144 atoms): 19 s on one H200.", "HSE06 electron–phonon couplings with the band edges in our DFT code (144 atoms): 224 s on one H100.", "DD-r²SCAN in our DFT code: both charges' relaxations, the points of both curves, and the searches for lower electronic states (144 atoms): 465 s on one H100.", "DD-r²SCAN relaxation of the perfect supercell, and band edges in the primitive cell, in our DFT code (144 atoms): 17 s on one H200.", "HISS in our DFT code: both charges' relaxations, the points of both curves, and the searches for lower electronic states (144 atoms): 447 s on one H100.", "HISS relaxation of the perfect supercell, and band edges in the primitive cell, in our DFT code (144 atoms): 49 s on one H200.", "r²SCAN in our DFT code: both charges' relaxations, the points of both curves, and the searches for lower electronic states (144 atoms): 2,003 s on 32 vCPUs (AMD EPYC 9755).", "r²SCAN relaxation of the perfect supercell, and band edges in the primitive cell, in our DFT code (144 atoms): 20 s on 32 vCPUs (AMD EPYC)."]}